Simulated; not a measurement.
{"formula": "CuSi2P3", "space_group": "Cc", "property": "dielectric response", "method": {"name": "r²SCAN perturbation theory, at 0 K", "program": "dft", "known_error": "In our tests against measurements, in r²SCAN, electronic permittivities over 5, in transition metals' compounds, were typically 16% too high (12 crystals), and static ones under 20 in those compounds were 13% off (10, mostly measured at room temperature)."}, "notes": ["In our tests on crystals that have gaps under 1.5 eV and no Pb or Bi, the electronic permittivity was up to 40% off.", "Our six compounds of Cu had electronic permittivities 15 to 38% too high.", "The indices and the reflectance, at normal incidence, hold well below the gap and above the vibrations, and the polarisability is by Clausius and Mossotti's relation. A single permittivity is a mean over directions, and the single index and the reflectance follow from the mean electronic permittivity. The principal indices are listed lowest first, and the birefringence is their spread.", "Tensors have x along a and y in the plane of a and b, and a Born tensor is that of the atom at its site's listed position, with a row for each direction of the field. An element's sites are numbered in the structure's order.", "The listed frequencies are harmonic, at Γ and transverse, with each degenerate set given once. Stability away from Γ wasn't calculated.", "The static permittivity is for a cell that keeps its shape, so it leaves out any part from a piezoelectric strain."], "structure": {"cell": {"a": 6.383, "b": 11.104, "c": 6.389, "beta": 109.06}, "sites": [["Cu", "4a", 0, 0.0859, 0], ["Si", "4a", 0.0054, 0.249, 0.4969], ["Si", "4a", 0.4834, 0.0824, 0.4958], ["P", "4a", 0.1176, 0.0832, 0.3728], ["P", "4a", 0.1245, 0.2527, 0.8769], ["P", "4a", 0.1267, 0.4183, 0.3739]], "relaxed_in": "r²SCAN", "starting_structure": "a calculated one from the Alexandria database"}, "values": {"static_permittivity": 14.1, "electronic_permittivity": 12.7, "ionic_permittivity": 1.38, "refractive_index": 3.56, "principal_refractive_indices": [3.484, 3.579, 3.622], "birefringence": 0.138, "reflectance_below_the_gap": 0.315, "electronic_polarisability_Å3_per_formula_unit": 20.3, "static_permittivity_tensor": [[13.7, 0, -0.6], [0, 14.0, 0], [-0.6, 0, 14.4]], "electronic_permittivity_tensor": [[12.4, 0, -0.4], [0, 12.8, 0], [-0.4, 0, 12.9]], "born_charges_e": [{"site": "Cu", "mean": -0.21, "tensor": [[-0.44, -0.03, -0.06], [-0.02, -0.16, -0.1], [-0.06, 0.26, -0.03]]}, {"site": "Si1", "mean": 2.23, "tensor": [[2.05, -0.11, 0.01], [-0.02, 2.33, 0.18], [0.08, 0.26, 2.31]]}, {"site": "Si2", "mean": 2.21, "tensor": [[2.51, 0.15, 0.01], [-0.01, 2.08, 0.15], [-0.12, -0.13, 2.04]]}, {"site": "P1", "mean": -1.4, "tensor": [[-1.87, 0.28, -0.09], [0.38, -1.33, -0.13], [-0.06, 0.01, -1.0]]}, {"site": "P2", "mean": -1.41, "tensor": [[-1.52, 0.65, -0.24], [0.54, -1.19, -0.44], [-0.25, -0.54, -1.51]]}, {"site": "P3", "mean": -1.43, "tensor": [[-0.74, -0.01, 0.38], [-0.13, -1.73, -0.07], [0.41, -0.03, -1.82]]}], "infrared_active_frequencies_cm-1": [95, 100, 118, 133, 155, 158, 174, 185, 205, 219, 262, 262, 283, 284, 307, 332, 333, 344, 361, 369, 383, 417, 431, 436, 443, 449, 461, 471, 478, 491, 499, 514, 519], "permittivity_that_each_adds": [0.04, 0.01, 0.0, 0.07, 0.06, 0.0, 0.03, 0.02, 0.0, 0.01, 0.0, 0.01, 0.0, 0.0, 0.0, 0.01, 0.0, 0.03, 0.0, 0.0, 0.0, 0.0, 0.0, 0.03, 0.07, 0.01, 0.18, 0.01, 0.06, 0.25, 0.14, 0.07, 0.24], "other_optical_frequencies_cm-1": [], "highest_polar_longitudinal_frequency_cm-1": 535}, "ground_state": {"method": "r²SCAN", "program": "dft", "energy_above_hull_meV_per_atom": 0, "magnetic_order": "none"}, "notes_on_the_results": {"notes": ["Of the 1.38 that the ions add to the mean permittivity, 0.25 comes from the vibration at 491 cm⁻¹ (kinetic energy 58% Si and 42% P), 0.24 from that at 519 cm⁻¹ (53% Si and 47% P) and 0.18 from that at 461 cm⁻¹ (50% P and 50% Si). The polar vibrations' mean frequency, weighted by what each adds and taken over inverse squares, is 315 cm⁻¹. That leaves out those under 133 cm⁻¹, which together add only 0.05.", "The lowest optical vibration's kinetic energy is 55% Cu, 32% P and 13% Si, and the highest one's 53% Si and 47% P.", "The remaining notes are on the crystal's structure and ground state.", "At its size, the gap in r²SCAN is typically 20 to 40% too narrow, by our tests, and can be under half the real one."]}, "run_times": {"this_property": ["r²SCAN DFPT Γ-point phonons, permittivity and Born charges with their ground state (12 atoms, 192 k-points, 192-point k-mesh for the field's response in a reduced basis): 21 min on 16 vCPUs (AMD EPYC)."]}}